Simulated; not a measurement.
{"formula": "YInO3", "space_group": "P6_3cm", "property": "core-level binding energy in X-ray photoemission", "of": {"line": "In 3d5/2"}, "method": {"name": "HSE06 without the valence electrons' spin–orbit coupling, with a core electron taken out of one atom in a supercell of 90 atoms, and the valence electrons relaxed (ΔSCF)", "program": "dft", "known_error": "In our tests without moments, this calculation in HSE06 put 15 measured lines of elements past Ti too low by 0.4 to 2.8 eV, so only differences between one element's crystals should be set against measurements."}, "notes": ["The hole leaves the supercell charged. The DFT code adds 0.47 eV for its periodic images, with the electrons' permittivity of 4.0 to 4.1 that it gives in r²SCAN.", "Counted from the valence band's top, an energy tells as much of that top as of the atom's charge, and a spectrum that is counted from the Fermi level would lie higher.", "The energies are the calculation's own, with no measured line to set their scale. In the supercell, the DFT code's search for a lower state of the electrons was off. Satellites, vibrations and surfaces are left out.", "The remaining notes are on the crystal's structure and ground state.", "The gap in r²SCAN is typically 20 to 30% too narrow, by our tests."], "caution": "The crystal's structure or ground state is in some doubt; see the notes after the results.", "values": {"binding_energy_from_the_valence_band_top_eV": 439.46, "counted_from": "the valence band's top"}, "structure": {"cell": {"a": 6.288, "c": 12.27}, "sites": [["Y", "2a", 0, 0, 0], ["Y", "4b", "1/3", "2/3", 0.0356], ["In", "6c", 0.3334, 0, 0.2702], ["O", "2a", 0, 0, 0.3022], ["O", "4b", "1/3", "2/3", 0.2422], ["O", "6c", 0.3059, 0, 0.0991], ["O", "6c", 0.3622, 0, 0.4397]], "relaxed_in": "r²SCAN", "starting_structure": "a measured one from the Crystallography Open Database"}, "ground_state": {"method": "r²SCAN", "program": "dft", "energy_above_hull_meV_per_atom": 4, "magnetic_order": "none"}, "notes_on_the_results": {"notes": ["The same calculation in plain r²SCAN gives 442.43 eV. Part of that difference is the core's own, and alike in all of the element's crystals.", "The remaining notes are on the crystal's structure and ground state.", "Learned potentials relaxed some other structures of this formula and put them higher, and DFT didn't calculate them, so one may still be lower."]}, "run_times": {"this_property": ["HSE06 single point (30 atoms, 24 k-points): 29 s on 16 vCPUs (AMD EPYC).", "r²SCAN DFPT permittivity and Born charges with their ground state (30 atoms, 75 k-points, further k-points of its own for the field's response): 22 s on 16 vCPUs (AMD EPYC).", "pydefect, image-charge correction: 1 s on 4 vCPUs (AMD EPYC).", "HSE06 ΔSCF core-level binding energy from a ground state and a spin-polarised core-hole run (90 atoms, 2×2×2 k-mesh): 19 min on 32 vCPUs (AMD EPYC).", "r²SCAN single point (30 atoms, 24 k-points): 27 s on 4 vCPUs (Intel Xeon).", "r²SCAN ΔSCF core-level binding energy from a ground state and a spin-polarised core-hole run (90 atoms, 2×2×2 k-mesh): 92 s on 16 vCPUs (AMD EPYC).", "Together these used 11 vCPU-hours."]}}